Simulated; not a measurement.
{"formula": "C19H11Cl2MnN3", "space_group": "P-1", "property": "Bader charges", "method": {"name": "r²SCAN+rVV10, with Bader's analysis of the density", "program": "our DFT code", "known_error": "In our tests on over 100 crystals, our DFT code's and VASP's mean charges of an element differed by 0.01 e in the median, and by about 0.3 e at most, in perchlorates, where our DFT code's match a calculation with all the electrons."}, "notes": ["Sites are numbered by element in the order of the structure's list, and are given only where an element's atoms differ by 0.05 e or more.", "A Bader charge is not an oxidation state: in a salt it's usually smaller, and in an alloy it also counts how the atoms share the space.", "Our own script averages the atoms' charges, and gives any maximum of the density on a bond between two like atoms of a non-metal or metalloid to those atoms.", "The remaining notes are on the crystal's structure and ground state.", "Without a U, the gap in r²SCAN+rVV10 of a compound with moments on an open d shell can be several times too narrow.", "r²SCAN+rVV10 can choose the wrong magnetic order, or give one to a crystal that really has none."], "caution": "The crystal's structure or ground state is in some doubt; see the notes after the results.", "values": {"mean_charges_e": {"Mn": 1.43, "C": 0.16, "N": -1.36, "H": 0.1, "Cl": -0.75}, "charges_of_unlike_sites_e": {"C1": 0.01, "C2": 0.55, "C3": -0.02, "C4": 0.56, "C5": -0.02, "C6": 0.0, "C7": 0.53, "C8": 0.52, "C9": 0.58, "C10": -0.04, "C11": 0.0, "C12": 0.58, "C13": -0.02, "C14": 0.0, "C15": -0.02, "C16": -0.03, "C17": -0.03, "C18": -0.01, "C19": -0.04, "H1": 0.12, "H2": 0.1, "H3": 0.09, "H4": 0.1, "H5": 0.09, "H6": 0.07, "H7": 0.09, "H8": 0.11, "H9": 0.07, "H10": 0.12, "H11": 0.11}, "mean_basin_volumes_Å3": {"Mn": 12.5, "C": 9.9, "N": 13.9, "H": 6.8, "Cl": 36.1}}, "structure": {"cell": {"a": 7.182, "b": 9.358, "c": 12.622, "alpha": 96.75, "beta": 97.06, "gamma": 108.69}, "sites": [["Mn", "2i", 0.0029, 0.21, 0.2604], ["C", "2i", 0.0244, 0.3438, 0.8055], ["C", "2i", 0.0509, 0.5009, 0.8066], ["C", "2i", 0.0945, 0.7599, 0.2855], ["C", "2i", 0.1361, 0.5466, 0.3635], ["C", "2i", 0.1183, 0.3013, 0.8974], ["C", "2i", 0.1761, 0.7069, 0.3726], ["C", "2i", 0.1654, 0.6138, 0.898], ["C", "2i", 0.2071, 0.4827, 0.451], ["C", "2i", 0.2213, 0.2681, 0.5172], ["C", "2i", 0.2297, 0.4088, 0.9839], ["C", "2i", 0.2562, 0.5678, 0.9869], ["C", "2i", 0.2732, 0.8647, 0.9799], ["C", "2i", 0.2908, 0.8025, 0.4712], ["C", "2i", 0.3162, 0.5809, 0.5475], ["C", "2i", 0.3299, 0.3558, 0.6166], ["C", "2i", 0.357, 0.7422, 0.5551], ["C", "2i", 0.3642, 0.6834, 0.075], ["C", "2i", 0.3711, 0.8315, 0.0719], ["C", "2i", 0.379, 0.5125, 0.6321], ["N", "2i", 0.0289, 0.4479, 0.2755], ["N", "2i", 0.1617, 0.3291, 0.4356], ["N", "2i", 0.1752, 0.7596, 0.8941], ["H", "2i", 0.1205, 0.8813, 0.2883], ["H", "2i", 0.0976, 0.1812, 0.8967], ["H", "2i", 0.1805, 0.1444, 0.5046], ["H", "2i", 0.2736, 0.9801, 0.9766], ["H", "2i", 0.297, 0.3737, 0.0535], ["H", "2i", 0.3196, 0.9246, 0.4796], ["H", "2i", 0.3715, 0.2967, 0.6792], ["H", "2i", 0.4407, 0.8156, 0.6303], ["H", "2i", 0.4387, 0.6548, 0.1454], ["H", "2i", 0.4491, 0.922, 0.1398], ["H", "2i", 0.4654, 0.5848, 0.7073], ["Cl", "2i", 0.2221, 0.0143, 0.7061], ["Cl", "2i", 0.2613, 0.1563, 0.1865]], "relaxed_in": "r²SCAN+rVV10", "starting_structure": "a measured one from the Crystallography Open Database"}, "ground_state": {"method": "r²SCAN+rVV10", "program": "our DFT code", "energy_above_hull_meV_per_atom": 183, "magnetic_order": "ferromagnetic", "kind_of_order_is_decided_in_this_method": false}, "notes_on_the_results": {"notes": ["The remaining notes are on the crystal's structure and ground state.", "Its volume ends 6% smaller than in the measured structure from which it began. The calculation leaves out thermal and zero-point expansion.", "The magnetic order is undecided, since the lowest states are too close to rank with confidence. The spins lie 7.2 Å or more apart and hardly couple, so they would be paramagnetic at all but the lowest temperatures.", "The gap depends on the order: in r²SCAN+rVV10 and on the same k-points, another state, with opposed spins and no net moment, has a gap that is 0.08 eV wider."]}, "run_times": {"this_property": ["Our DFT code, r²SCAN+rVV10 single point with Bader charges (72 atoms, 64 k-points, spin-polarised): 5.1 min on 16 vCPUs (Intel Xeon)."]}}